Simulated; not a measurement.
{"material": "P6₃/mmc La(0001) on P-3m1 Ta₂C(01-11)", "family": "joints between two conductors", "design": {"substrate": "Ta2C", "film": "La", "fit": 1}, "method": "One abrupt interface between two stoichiometric slabs in vacuum, at 0 K, with the film strained to the substrate. Indices are on the axes of each space group's standard setting. Each crystal was relaxed beforehand in r²SCAN+rVV10 in VASP. The learned potential PET-MAD ranked its faces and endings, and with D3 chose the arrangement, and but for magnetic metals and some other magnets set the film's thinning and inner displacements and each slab's far face, which DFT holds as they are. r²SCAN+rVV10 in our DFT code (PAW, 480 eV, dipole correction) relaxed up to 6 Å on each side of the interface, and the same atoms of each slab alone, for up to three pairs of endings. The values are those of the pair with the highest work of separation less the cost of its two cuts, which is the potential's less what the bare slabs gain in DFT.", "check_against_measurements": {"summary": "The works were compared with published values for 30 pairs. The 6 pairs of solid elements, whose values rest on estimated surface energies, were 0.27 J/m² off (root mean square), but the 24 of a metal on a carbide, nitride or boride, mostly measured as liquid drops and then raised by 28% (the median by which the solid metals' calculated surface energies exceed their liquids' measured surface tensions), were 1.3 J/m² too high on average, and their differences hardly beat predicting none (1.15 against 1.26 J/m²). The work functions of 41 faces, nearly all of elements, were 0.31 eV off, and 0.11 eV too low on average. Works between other compounds, and the distance, are unchecked. About a fifth of the library was added after this comparison: most of its magnets, ordered alloys and semimetals, every crystal of over 24 atoms, and those with Pr, Nd or a noble gas.", "properties": {"work of separation": {"bar": "missed, with an error in a change of 1.18 J/m², against a bar of 0.45 and 1.44 for predicting no change", "least_change_taken_as_resolved": "1.45 J/m²"}, "contact potential": {"bar": "missed, with an error in a change of 0.41 eV, against a bar of 0.30 and 0.82 for predicting no change", "least_change_taken_as_resolved": "0.45 eV"}}}, "warnings": ["Nothing tests whether the two crystals would react, or whether this interface could be grown. Other faces, endings or oxygen contents can give very different values."], "caution": "Some of these results are doubtful; see the notes after them.", "substrate": {"formula": "Ta2C", "space_group": "P-3m1", "lattice_lengths_A": [3.103, 3.103, 4.935], "face": "(01-11)", "cells_in_the_ending": 1, "outer_planes_before_relaxing": "TaC, Ta at 0.4 Å, TaC at 2.5 Å, Ta at 2.7 Å", "bare_work_function_eV": 4.56}, "film": {"formula": "La", "space_group": "P6_3/mmc", "lattice_lengths_A": [3.75, 3.75, 11.956], "face": "(0001)", "cells_in_the_ending": 1, "outer_planes_before_relaxing": "La, La at 3.0 Å", "note": "The lattice lengths are the unstrained crystal's, and the bare levels the strained film's.", "bare_work_function_eV": 3.39}, "fit": "6 cells of La(0001) on 4 of Ta₂C(01-11), with [1-100] along [2-1-10], in 69.7 Å² and 84 atoms; the film is strained by −0.1% and −4.5% in the plane and +2.9% along its normal", "values": {"work_of_separation_J_per_m2": 2.54, "shortest_distance_across_A": 2.71, "contact_potential_eV": -1.17}, "standard_errors": {}, "definitions": {"work_of_separation_J_per_m2": "The energy to part the interface into two relaxed slabs, with the film still strained.", "shortest_distance_across_A": "The shortest distance between an atom of the substrate and one of the film.", "contact_potential_eV": "The film's work function less the substrate's, on the bare faces that join."}, "search": ["the learned potential PET-MAD, with D3's dispersion, relaxed 32 placings, and has a work of separation of 2.92 J/m² for this one", "Ta₂C ends, before relaxing and in one cell of its face, in TaC, Ta at 0.4 Å, TaC at 2.5 Å, Ta at 2.7 Å", "La ends, before relaxing and in one cell of its face, in La, La at 3.0 Å"], "other_endings": [], "bonding": "shortest distance across 2.71 Å (La–C, the film's atom first); contacts within 1.17 times their covalent radii and 0.7 Å of both atoms' shortest: La–C 5.7 per nm² at 2.71–2.83 Å, La–Ta 17.2 per nm² at 3.05–3.71 Å", "structure": {"cell_A": [[-6.205, 0.0, 0.0], [0.0, -11.238, 0.0], [0.0, 0.0, 34.56]], "symbols": "Ta C Ta Ta C Ta Ta C Ta Ta C Ta Ta C Ta Ta C Ta Ta C Ta Ta C Ta Ta C Ta Ta C Ta Ta C Ta Ta C Ta Ta C Ta Ta C Ta Ta C Ta Ta C Ta Ta C Ta Ta C Ta Ta C Ta Ta C Ta La La La La La La La La La La La La La La La La La La La La La La La La", "substrate_atoms": 60, "positions_from_the_learned_potential_A": [[-1.55, -4.56, 6.8], [-1.55, -0.39, 6.76], [-3.1, -1.88, 7.06], [-1.55, -0.24, 9.06], [-3.1, -1.76, 9.18], [-1.55, -3.29, 9.36], [-3.1, -1.52, 11.36], [-1.55, -3.05, 11.55], [-3.1, -4.58, 11.74], [-1.54, -2.81, 13.75], [-3.09, -4.34, 13.94], [-3.12, -0.24, 14.06], [-3.09, -4.2, 16.08], [-4.61, -5.73, 16.29], [-1.61, -1.58, 16.39], [-6.2, -10.18, 6.8], [-6.2, -6.01, 6.76], [-1.55, -7.5, 7.06], [-6.21, -5.86, 9.06], [-1.55, -7.38, 9.18], [-0.0, -8.91, 9.36], [-1.55, -7.14, 11.36], [0.0, -8.67, 11.55], [-1.55, -10.2, 11.74], [-0.01, -8.43, 13.73], [-1.56, -9.97, 13.93], [-1.54, -5.86, 14.05], [-1.57, -9.82, 16.08], [-3.14, -0.08, 16.28], [-6.18, -7.16, 16.32], [-4.65, -4.56, 6.8], [-4.65, -0.39, 6.76], [-0.0, -1.88, 7.06], [-4.65, -0.24, 9.06], [-0.0, -1.76, 9.18], [-4.66, -3.29, 9.36], [-6.21, -1.52, 11.36], [-4.65, -3.05, 11.55], [-0.0, -4.58, 11.74], [-4.64, -2.81, 13.73], [-6.19, -4.34, 13.94], [-0.02, -0.25, 14.06], [-6.14, -4.19, 16.06], [-1.52, -5.69, 16.29], [-4.68, -1.55, 16.34], [-3.1, -10.18, 6.8], [-3.1, -6.01, 6.76], [-4.65, -7.5, 7.06], [-3.1, -5.86, 9.06], [-4.65, -7.38, 9.18], [-3.1, -8.91, 9.36], [-4.65, -7.14, 11.36], [-3.1, -8.67, 11.55], [-4.65, -10.2, 11.74], [-3.11, -8.43, 13.75], [-4.67, -9.96, 13.95], [-4.63, -5.87, 14.05], [-4.71, -9.8, 16.08], [-0.05, -0.11, 16.28], [-3.04, -7.2, 16.36], [-1.06, -2.72, 27.8], [-5.25, -2.73, 24.99], [-4.32, -4.64, 21.8], [-3.82, -2.72, 19.14], [-1.06, -6.47, 27.8], [-5.25, -6.47, 24.99], [-4.39, -8.51, 21.88], [-4.34, -6.27, 18.97], [-4.16, -4.6, 27.8], [-2.15, -4.6, 24.99], [-1.25, -6.56, 21.82], [-1.25, -4.59, 18.84], [-1.06, -10.22, 27.8], [-5.25, -10.22, 24.99], [-4.65, -1.05, 22.28], [-3.29, -10.46, 18.85], [-4.16, -8.34, 27.8], [-2.15, -8.35, 24.99], [-1.64, -10.18, 22.25], [-0.84, -8.33, 19.11], [-4.16, -0.85, 27.8], [-2.15, -0.85, 24.99], [-1.23, -2.63, 21.86], [-0.22, -0.31, 18.96]], "relaxed_positions_A": [[-1.55, -4.56, 6.8], [-1.55, -0.39, 6.76], [-3.1, -1.88, 7.06], [-1.55, -0.24, 9.06], [-3.1, -1.76, 9.18], [-1.55, -3.29, 9.36], [-3.1, -1.52, 11.36], [-1.55, -3.05, 11.55], [-3.1, -4.58, 11.74], [-1.55, -2.8, 13.74], [-3.09, -4.35, 13.92], [-3.12, -0.25, 14.07], [-3.07, -4.19, 16.08], [-4.6, -5.71, 16.3], [-1.6, -1.59, 16.38], [-6.2, -10.18, 6.8], [-6.2, -6.01, 6.76], [-1.55, -7.5, 7.06], [-6.21, -5.86, 9.06], [-1.55, -7.38, 9.18], [-0.0, -8.91, 9.36], [-1.55, -7.14, 11.36], [0.0, -8.67, 11.55], [-1.55, -10.2, 11.74], [-0.01, -8.42, 13.73], [-1.56, -9.97, 13.92], [-1.53, -5.87, 14.06], [-1.57, -9.81, 16.09], [-3.14, -0.07, 16.32], [-6.17, -7.18, 16.35], [-4.65, -4.56, 6.8], [-4.65, -0.39, 6.76], [-0.0, -1.88, 7.06], [-4.65, -0.24, 9.06], [-0.0, -1.76, 9.18], [-4.66, -3.29, 9.36], [-6.21, -1.52, 11.36], [-4.65, -3.05, 11.55], [0.0, -4.58, 11.74], [-4.64, -2.8, 13.73], [-6.19, -4.35, 13.91], [-0.02, -0.25, 14.07], [-6.15, -4.19, 16.04], [-1.51, -5.69, 16.32], [-4.69, -1.57, 16.35], [-3.1, -10.18, 6.8], [-3.1, -6.01, 6.76], [-4.65, -7.5, 7.06], [-3.1, -5.86, 9.06], [-4.65, -7.38, 9.18], [-3.1, -8.91, 9.36], [-4.65, -7.14, 11.36], [-3.1, -8.67, 11.55], [-4.65, -10.2, 11.74], [-3.11, -8.43, 13.73], [-4.67, -9.97, 13.92], [-4.63, -5.87, 14.07], [-4.71, -9.81, 16.05], [-0.04, -0.09, 16.3], [-3.05, -7.22, 16.34], [-1.64, -2.57, 27.96], [-5.83, -2.57, 25.14], [-4.75, -4.59, 22.01], [-3.88, -2.64, 19.11], [-1.64, -6.31, 27.96], [-5.83, -6.32, 25.14], [-4.73, -8.43, 22.05], [-4.17, -6.1, 18.95], [-4.74, -4.44, 27.96], [-2.73, -4.44, 25.14], [-1.65, -6.49, 21.96], [-1.07, -4.53, 18.87], [-1.64, -10.06, 27.96], [-5.83, -10.06, 25.14], [-4.72, -0.94, 21.92], [-3.5, -10.22, 18.89], [-4.74, -8.19, 27.96], [-2.73, -8.19, 25.14], [-1.63, -10.24, 22.13], [-0.86, -8.25, 19.13], [-4.74, -0.69, 27.96], [-2.73, -0.7, 25.14], [-1.61, -2.56, 22.08], [-0.43, -0.39, 18.98]], "largest_force_eV_per_A": 0.073}, "notes_on_the_results": {"warnings": ["The joined cell has rearranged, moving an atom of La in La by 2.0 Å, and another search could end elsewhere."]}, "run_times": ["structure search with the learned potential PET-MAD and D3 (84 atoms): 145 s on 16 vCPUs (AMD EPYC).", "r²SCAN+rVV10 relaxation of a slab in our DFT code (84 atoms): 933 s on 16 vCPUs (AMD EPYC).", "r²SCAN+rVV10 single point of a slab in our DFT code, 2 runs (60 to 84 atoms): 83 to 267 s each on 16 vCPUs (AMD EPYC, Intel Xeon).", "r²SCAN+rVV10 relaxation of a slab in our DFT code (60 atoms): 52 s on 16 vCPUs (AMD EPYC).", "r²SCAN+rVV10 relaxation of a slab in our DFT code (24 atoms): 513 s on 16 vCPUs (Intel Xeon).", "r²SCAN+rVV10 single point of a slab in our DFT code (24 atoms): 72 s on 16 vCPUs (AMD EPYC)."]}